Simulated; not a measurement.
{"formula": "AgTaS3", "space_group": "Pnma", "property": "orbital make-up of the electronic states", "method": {"name": "r²SCAN, with Löwdin's projections of the states", "program": "our DFT code", "known_error": "In our tests on 61 crystals, our DFT code and VASP agreed within 0.05 eV on a centre and 1 point on a share nine times in ten, but another choice of orbitals often changes a share by 10 to 60% of itself, and typically moves a centre by 0.1 eV, or by 0.3 for an early metal's d and 0.7 for a metal's p."}, "notes": ["Our DFT code projects the states on free atoms' orbitals, made orthogonal by Löwdin's method, and our own script averages over energy, so counts and shares are approximate.", "A shell's centre is the mean energy of the middle 80% of its filled states, over all its element's atoms, and its marks are the means around their 10% and 90% points. Its count includes its share of the bonds, so a formally empty shell has one too.", "Energies are from the valence-band top, and states are counted down to −12 eV, or −17 for Ta 5d and S 3p. A shell may have gaps between its marks, so its centre is a mean and needn't be a level. Weight in a distant band can pull a mark far out, and the centre too.", "The shares of the highest filled and the lowest empty state are means over any states that are degenerate with them. Those within 0.3 eV can differ, since a flatter band nearby can outweigh that state.", "The rest of the states lies in shells that aren't named, such as most elements' outer s, or in no orbital, as between the atoms. Most metals' empty p shells aren't projected on, so their neighbours' counts and shares take in part of that weight.", "These states are calculated without spin–orbit coupling, which would split Ta 5d.", "The remaining notes are on the crystal's structure and ground state.", "r²SCAN puts Cu's and Ag's filled d levels too high, so such a compound's gap is typically 0.6 to 1.1 eV too narrow, and can close."], "caution": "The crystal's structure or ground state is in some doubt; see the notes after the results.", "structure": {"cell": {"a": 10.388, "b": 3.529, "c": 12.569}, "sites": [["Ag", "4c", 0.2412, 0.25, 0.2086], ["Ta", "4c", 0.4013, 0.25, 0.8739], ["S", "4c", 0.2538, 0.25, 0.4121], ["S", "4c", 0.4292, 0.25, 0.0905], ["S", "4c", 0.4373, 0.25, 0.6966]], "relaxed_in": "r²SCAN", "starting_structure": "a calculated one from the Open Quantum Materials Database"}, "values": {"filled_shells": {"Ag 4d": {"electrons_per_atom": 9.7, "centre_eV": -3.48, "lower_mark_eV": -4.7, "upper_mark_eV": -1.3}, "Ta 5d": {"electrons_per_atom": 3.6, "centre_eV": null, "lower_mark_eV": null, "upper_mark_eV": -1.1}, "S 3p": {"electrons_per_atom": 4.6, "centre_eV": -2.84, "lower_mark_eV": -5.1, "upper_mark_eV": -0.6}}, "shares_within_0.3_eV_of_the_valence_band_top_percent": {"S 3p": 67, "Ag 4d": 18, "Ta 5d": 12, "the rest": 3}, "shares_within_0.3_eV_of_the_conduction_band_bottom_percent": {"Ta 5d": 64, "S 3p": 26, "Ag 4d": 2, "the rest": 8}, "shares_of_the_highest_filled_state_percent": {"S 3p": 68, "Ag 4d": 19, "Ta 5d": 11, "the rest": 2}, "shares_of_the_lowest_empty_state_percent": {"Ta 5d": 63, "S 3p": 25, "Ag 4d": 1, "the rest": 10}}, "ground_state": {"method": "r²SCAN", "program": "our DFT code", "energy_above_hull_meV_per_atom": 32, "magnetic_order": "none"}, "notes_on_the_results": {"notes": ["Part of Ta 5d lies far down, among the s bands, which pull its lower mark down to −10.0 eV, and can pull its centre too, which comes out at −3.76 eV, so neither is given as a value.", "The remaining notes are on the crystal's structure and ground state.", "The crystal lies 32 meV per atom above another structure of this formula, one from our own calculations in space group P-1.", "Another structure of this formula, a measured one (COD 1509528) in space group Cmcm, lies 20 meV per atom below the crystal."]}, "run_times": {"this_property": ["Our DFT code, r²SCAN single point with density of states (20 atoms, 72 k-points, 480-point k-mesh for the density of states): 66 s on 16 vCPUs (Intel Xeon)."]}}